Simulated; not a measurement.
{"formula": "LuNi4As2", "space_group": "P4_2/mnm", "property": "barrier to an atom's migration", "of": {"atom": "Ni", "mechanism": "vacancy", "path": "the easiest"}, "method": {"name": "r²SCAN in a supercell, on paths from nudged elastic bands in the learned potential PET-MAD", "program": "The DFT code, with UPET 0.3.1 and ASE 3.30 for the paths", "known_error": "For vacancies in eight pure metals in our tests, plain r²SCAN missed measured barriers by 0.12 eV on average."}, "notes": ["The barrier is the least energy, above the lowest form of one isolated vacancy, at which the hops that were found join into an endless path. The energy to make the vacancy, its binding to other defects, and zero-point motion are left out.", "The supercell has 56 atoms and repeats every 10.1 Å, with the crystal's lattice held. The vacancy is neutral, since the crystal is a metal.", "The potential's own figures and the size corrections come from structures that the learned potential PET-MAD relaxed and DFT didn't. The potential was trained on r²SCAN.", "Each energy has its own size correction, for the strain between the defect and its periodic copies, which the potential finds in a cell of 280 atoms.", "The limiting hop is that of DFT's path, and needn't be the one that sets the potential's own barrier.", "The search follows a limited number of forms and hops, and can miss a lower path.", "Fixed settings of the search for hops, unless a run says otherwise: BFGS relaxes the defect's forms to 0.015 eV/Å or for 150 steps, whichever comes first. Each hop is first relaxed halfway along, in up to 5 of the roomiest ways past the atoms in between. Only hops that may bear on a barrier, and a few more, get a band, by one of those ways. Another way gets one only if its middle lies below that band's top, so a lower way can be missed. A band starts with 5 to 9 images between its ends, and has springs of 1 eV/Å² and the improved tangent. FIRE moves it to 0.3 eV/Å or for 25 steps, and then, with its top image climbing and looser limits for the others, to 0.04 eV/Å or for 80 steps. A band that passes a resting place is split there. A top image that hasn't settled is then moved on its own, by BFGS. A hop is given up if its ends relax to other places, if over 0.12 eV/Å is left on its top image, or if an atom jumps over 2.2 Å between images. In a larger cell BFGS relaxes each form and saddle to 0.01 eV/Å or for 110 steps, with a saddle kept from moving along its unstable mode, or along its band if none is found. It counts as lost there if its fastest atom's distance to one of its 4 nearest neighbours changes by over 0.3 Å. Any band still running 120 minutes into the search is stopped, and so is any relaxation at 180 minutes.", "Fixed settings of the denser bands in PET-MAD: up to 12 hops that still have no saddle, and may decide the easiest path or the barrier that was asked for, get such bands from two starts, and keep the lower. Those have 7 to 35 images between their ends, whatever number the run has set, and springs of 5 eV/Å². FIRE moves them whole for up to 250 steps, and only then do their top images climb, by BFGS. They are given up 220 minutes into the search, and in this potential the search's other two limits on time are 180 minutes longer than usual.", "Fixed settings of DFT's correction of a hop: it takes up to 10 quasi-Newton steps, which start from the potential's force constants and move no atom over 0.2 Å. They end once the next is predicted to change the energy by under 0.02 eV, or 0.06 after the last that is allowed, and that change is added. A saddle whose first forces reach 0.15 eV/Å (rms) is also tested by a step off it, if any step is left."], "values": {"barrier_eV": 1.04, "path_crosses_the_crystal": "along ⟨110⟩, or along a like direction in a separate row", "hops_calculated_in_DFT": [{"between": "two Ni sites", "length_Å": 2.54, "direction": "in the ab plane", "saddle_above_the_lowest_form_eV": 0.98}, {"between": "two Ni sites", "length_Å": 2.59, "direction": "along ⟨110⟩", "saddle_above_the_lowest_form_eV": 1.04}, {"between": "two Ni sites", "length_Å": 2.59, "saddle_above_the_lowest_form_eV": 1.1}], "neighbours_of_the_moving_atom": {"at_the_limiting_saddle": "4 As at 2.26 to 2.53 Å and 2 Lu at 2.67 Å", "nearest_other_atom_there": "Lu at 3.27 Å", "nearest_As_there_had_they_not_moved": "2.20 to 2.76 Å", "nearest_As_when_it_is_on_its_lattice_site": "3 at 2.36 Å"}, "size_correction_in_the_barrier_eV": -0.05, "by_the_learned_potential_alone": {"barrier_eV": 1.01, "energies_along_the_limiting_hop_without_size_correction_eV": [0.0, 0.35, 0.96, 1.17, 0.95, 0.34, 0.0], "limiting_hop_bows_by_Å": 0.6}}, "structure": {"cell": {"a": 7.136, "c": 3.721}, "sites": [["Lu", "2a", 0, 0, 0], ["Ni", "8i", 0.1549, 0.588, 0], ["As", "4f", 0.2821, 0.2821, 0]], "relaxed_in": "r²SCAN", "starting_structure": "a calculated one from the Materials Project"}, "ground_state": {"method": "r²SCAN", "program": "dft", "energy_above_hull_meV_per_atom": 0, "magnetic_order": "none"}, "notes_on_the_results": {"notes": ["For the lowest vacancy and 1 of the other saddles, DFT's energy is that of a structure which the potential relaxed and DFT didn't, since DFT's forces on it were already small. Only hops between Ni's own sites were tried, though in an alloy a path through another element's may be lower.", "On the potential's vacancy and saddle, r²SCAN found forces of 0.07 eV/Å (rms). Relaxing the saddle in r²SCAN moved atoms by up to 0.07 Å. That took 1 step for the saddle.", "Of 4 candidate hops, the potential has a finished band for 3. Those with no finished band include one of 3.72 Å along c, whose roughly relaxed middle lies at 2.50 eV.", "Joining hops into one network in all three directions takes 1.10 eV, by a calculation that rests partly on structures which only the potential relaxed.", "In the supercell the potential has 1.03 eV for the saddle that limits its own easiest path, and on the same structures, with no atom moved, a second potential, PET-OMat, has 1.14 eV."]}, "run_times": {"this_property": ["The learned potential PET-MAD, relaxations and nudged elastic bands for a vacancy's hops, then single points of the smaller cell in PET-OMat (55 atoms, at least 3 paths, minima and saddles relaxed again with 279 atoms): 2.1 min on 16 vCPUs (AMD EPYC).", "The learned potential PET-MAD, finite-difference Hessian to precondition DFT's steps, 4 runs (55 atoms): 50 to 66 s each on 4 vCPUs (AMD EPYC), summing to 3.9 min.", "r²SCAN single point, 6 runs (55 atoms, 75 k-points): 48 s to 2.6 min each on 16 vCPUs, summing to 10 min.", "Together these used 3.5 vCPU-hours."]}}